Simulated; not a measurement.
{"formula": "SrNb(PO4)2", "space_group": "C2/m", "property": "altermagnetism and spin splitting", "method": {"name": "r²SCAN", "program": "dft", "known_error": "Its classing of a given order agreed with a second analysis for all 137 antiferromagnets in our tests, so it is as sure as the calculated order and structure."}, "notes": ["In the calculated order, spins are opposed in half of the Nb–Nb pairs at 4.89 Å and in all at 5.31 Å. The real crystal's pattern can be another.", "The remaining notes are on the crystal's structure and ground state.", "r²SCAN can choose the wrong magnetic order, or give one to a crystal that really has none."], "caution": "The crystal's structure or ground state is in some doubt; see the notes after the results.", "values": {"is_altermagnet": false, "largest_spin_moment_within_a_sphere_μB": 0.46}, "structure": {"cell": {"a": 8.212, "b": 5.306, "c": 7.539, "beta": 93.9}, "sites": [["Sr", "2a", 0, 0, 0], ["Nb", "2c", 0, 0, 0.5], ["P", "4i", 0.3657, 0, 0.7266], ["O", "4i", 0.2338, 0, 0.5688], ["O", "4i", 0.2976, 0, 0.9067], ["O", "8j", 0.0306, 0.2596, 0.2952]], "relaxed_in": "r²SCAN", "starting_structure": "a calculated one from the Alexandria database"}, "ground_state": {"method": "r²SCAN", "program": "dft", "energy_above_hull_meV_per_atom": 33, "magnetic_order": "antiferromagnetic"}, "notes_on_the_results": {"notes": ["It isn't an altermagnet, since a translation takes one spin's atoms to the other's, which makes the two spins' bands the same at every k-point. None of the orders that were searched is one.", "The remaining notes are on the crystal's structure and ground state.", "Without a U, the gap in r²SCAN of a compound with moments on an open d shell can be several times too narrow."]}}